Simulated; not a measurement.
{"film": "amorphous In–Zn oxide (In:Zn = 5:1)", "defect": "an oxygen vacancy", "method": "Plane-wave PAW DFT in VASP 6.6.1, with the potentials In_d, Ga_d_GW, Zn, O and H, at 450 eV, in a periodic amorphous cell of about 72 metal atoms, made self-consistent at the one k-point (¼, ¼, ¼). Each run begins with a rough one in PBEsol, which in a charged cell gives a BRMIX warning, as it starts from neutral atoms. Every run is a single point at a structure that r²SCAN relaxed in our DFT code, in a cell that a learned potential had quenched. A defect's structure is a minimum from a search about one site. It needn't be the lowest there, nor its charge the stable one. The cell has one defect for about 100 O, and a uniform background cancels any charge. Its O are matched to the perfect film's by the least movement, which also names any vacant site, and a distance from the defect is from the nearest of that site and its H. r²SCAN and LAK are meta-GGAs, and HSE06 is a screened hybrid. A quadrupole coupling, as NMR sees it, is C_Q = eQV_zz/h, where V_zz is the largest principal value in size of the electric field gradient at the nucleus, with the atoms at rest and no spin. η is that tensor's asymmetry, from 0 to 1, and near 1 the sign of C_Q means little. Q is 2.85783 for ²H, −25.58 for ¹⁷O, 772 for ¹¹⁵In, 107 for ⁷¹Ga and 122 for ⁶⁷Zn, in mb (Pyykkö, Mol. Phys. 116, 1328, 2018), the last good to 8%. The cores are frozen, so their polarisation is left out. The atoms described are any H, any hydroxyl's O, the nearest metal to any H on metal and, where electrons are trapped, the nearby metal or pair of metals whose spheres gain most s electrons in r²SCAN. Beside an H, those must also match the metals that hold the electrons in our DFT code. If that leaves no O or no metal, the most changed one is added, which is that within 4 Å whose 1s level the defect moves most, up or down. In, Ga and Zn count as bonded to O within 2.65, 2.35 and 2.5 Å, and to H within 2.45, 2.2 and 2.25, and H to O within 1.3.", "film's_making": "The film is modelled by 7 cubic, periodic and stoichiometric cells of 174 atoms, with no surface and no hydrogen of their own. A learned potential cooled each from a melt, at 30 K/ps from 1,900 to 700 K, at no pressure. Most compositions were cooled more slowly, but those like this one then tend to crystallise. 1 more of this film's cells was dropped for beginning to crystallise. r²SCAN relaxed the cells to zero pressure, though a cube keeps a shear stress of about 1 GPa, and aged them: it put a vacancy (neutral, and +2) or a proton at each O, or a hydride beside each metal atom, relaxed, undid that and relaxed again, and kept any form that was over 0.04 eV lower with no O–O or metal–metal bond. A wider search can still find lower ones. A sputtered or ALD film isn't made so, and its structure may differ.", "known_errors": "Against PySCF's r²SCAN with all electrons in 11 small molecules, the gradients at In, Ga and Zn were on average 10 to 12% too small with the usual potentials, and 2 to 4% with semicore ones, which free the next s and p shells. With either they were about 4% too small at O, and 3% too large at H. In four cells of amorphous InGaZnO₄, semicore potentials raised In's by 10%, Ga's by 9% and Zn's by 4%. No value here is corrected for that. In five defects' cells with the usual potentials, a cutoff of 600 eV or four k-points moved an element's in r²SCAN by under 1% on average. No larger cell was tried, and no second code has repeated a film.", "lab_check": "Against seven measured couplings of Zn, Ga and O in crystalline oxides and hydroxides, r²SCAN's median miss was 20%, which misses our bar of 15%, LAK's 20% and HSE06's 18%. r²SCAN's were 20 to 26% too small at three Ga, 43% at the one Zn, and up to 17% too large at three O. With semicore potentials, which we tried afterwards, its median miss was 18%. We found none at In or H, or in a film.", "series": "Quadrupole couplings: oxygen vacancies in amorphous In–Zn oxide (In:Zn = 5:1)", "cell": {"name": "cell 7, site 123", "atoms_with_no_defect": "In60 Zn12 O102", "side_Å": 13.26, "film's_density_g/cm³": 6.63}, "charge": "0", "metals_about_the_vacant_site_in_the_perfect_film": "In3", "atoms_within_4_Å_of_the_defect_or_described_below,_by_their_numbers_in_this_cell,_xyz_in_Å": "the vacant site: 0.00 0.00 0.00; O 124: 0.14 1.94 0.49; In 27: 1.54 0.78 1.46; O 79: -0.47 -0.33 2.24; In 33: -1.71 1.13 1.13; In 10: 0.42 -2.02 1.30; O 139: -0.42 -1.19 -2.35; In 24: 0.66 0.53 -2.69; O 169: -2.86 -0.46 0.29; O 145: -0.65 -2.95 -0.34; In 13: -2.22 -1.85 -1.33; O 114: 2.08 -2.50 0.06; O 115: 2.59 0.34 -2.02; O 110: 0.05 2.45 -2.41; O 108: -2.79 2.04 -0.49; In 47: 3.41 -0.74 -0.17; In 6: 0.90 3.62 -0.80; In 56: 0.94 -3.28 -1.73", "about_this_form": ["In r²SCAN this form's highest filled level lies 0.3 to 0.7 eV under the conduction edge. ", "The perfect film here is a lower form of the cell, to which the search for this defect led."], "nuclei": [{"nucleus": "¹⁷O of atom 145", "is": "the most changed O within 4 Å", "neighbours_(and_how_many_O_each_metal_has)": "In at 2.14 Å (6 O), In at 2.16 Å (6 O), In at 2.17 Å (5 O), In at 2.21 Å (5 O)", "from_the_defect_Å": 3.04, "in_the_perfect_film": "In at 2.14 Å (6 O), In at 2.15 Å (5 O), In at 2.15 Å (6 O), In at 2.17 Å (6 O)", "moved_from_there_Å": 0.08, "in_the_perfect_film_in_r²SCAN": {"C_Q_MHz": 1.99, "η": 0.97}, "C_Q_MHz": {"r²SCAN": 1.15, "LAK": 1.16, "HSE06": 1.15}, "η": {"r²SCAN": 0.71, "LAK": 0.63, "HSE06": 0.79}}, {"nucleus": "¹¹⁵In of atom 27", "is": "a metal with a share of the trapped electrons", "neighbours": "O at 2.05, 2.06 and 2.43 Å; nearest metal In at 2.91 Å", "from_the_defect_Å": 2.26, "in_the_perfect_film": "O at 2.05, 2.06, 2.14 and 2.18 Å; nearest metal In at 3.25 Å", "moved_from_there_Å": 1.59, "s_electrons_gained_in_r²SCAN": 0.17, "in_the_perfect_film_in_r²SCAN": {"C_Q_MHz": 252, "η": 0.18}, "C_Q_MHz": {"r²SCAN": 452, "LAK": 451, "HSE06": 478}, "η": {"r²SCAN": 0.18, "LAK": 0.25, "HSE06": 0.2}}], "other_atoms_within_4_Å": {"columns": "the atom (and its neighbours), its distance from the defect in Å, C_Q in MHz in the perfect film in r²SCAN, the same here in r²SCAN, LAK and HSE06, and η here in r²SCAN", "rows": ["O 124 (In3, was In4) 2.00 -2.35 4.56 4.07 4.95 0.74", "O 79 (In3Zn) 2.32 -3.54 -3.03 -2.81 -3.22 0.97", "In 33 (5 O) 2.34 278 183 180 195 0.76", "In 10 (5 O, was 6 O) 2.44 178 234 233 249 0.41", "O 139 (In4) 2.67 -2.09 3.55 3.33 3.74 0.72", "In 24 (4 O, was 5 O) 2.82 -218 325 321 344 0.20", "O 169 (In4) 2.91 1.85 2.49 2.40 2.57 0.37", "In 13 (6 O) 3.18 188 171 169 180 0.84", "O 114 (In4) 3.26 -2.32 1.85 1.83 2.01 0.60", "O 115 (In3Zn) 3.30 -1.80 -2.81 -2.64 -3.05 0.63", "O 110 (In3) 3.44 4.76 4.79 4.47 5.00 0.48", "O 108 (In4) 3.49 -1.48 1.72 1.67 1.75 0.80", "In 47 (5 O) 3.49 220 156 -163 166 0.95", "In 6 (6 O) 3.82 258 -277 -276 -292 0.69", "In 56 (6 O) 3.82 -175 -166 -167 -174 0.95"]}, "run_times": ["r²SCAN ground state, with core levels and field gradients, in VASP, 2 runs (173 to 174 atoms): 502 to 607 s each on 16 vCPUs (AMD EPYC, Intel Xeon).", "LAK ground state, with core levels and field gradients, in VASP (173 atoms): 732 s on 16 vCPUs (Intel Xeon).", "HSE06 ground state, with core levels and field gradients, in VASP (173 atoms): 2,775 s on 16 vCPUs (AMD EPYC)."]}